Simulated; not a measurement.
{"film": "amorphous InGaZnO₄ (cooled at 3 K/ps)", "defect": "one added H", "method": "Plane-wave PAW DFT in VASP 6.6.1, with the potentials In_d, Ga_d_GW, Zn, O and H, at 450 eV, in a periodic amorphous cell of about 72 metal atoms, made self-consistent at the one k-point (¼, ¼, ¼). Each run begins with a rough one in PBEsol, which in a charged cell gives a BRMIX warning, as it starts from neutral atoms. Every run is a single point at a structure that r²SCAN relaxed in our DFT code, in a cell that a learned potential had quenched. A defect's structure is a minimum from a search about one site. It needn't be the lowest there, nor its charge the stable one. The cell has one defect for about 100 O, and a uniform background cancels any charge. Its O are matched to the perfect film's by the least movement, which also names any vacant site, and a distance from the defect is from the nearest of that site and its H. r²SCAN and LAK are meta-GGAs, and HSE06 is a screened hybrid. A shift is a core electron's binding energy, as XPS sees it, less its element's mean in the perfect cell. An initial-state shift has no hole, and is that of the depth of r²SCAN's 1s level, for the metals too. A shift with the hole comes from the cost in total energy of taking an electron from one atom's O 1s, In 3d, Ga 2p or Zn 2p shell and out of the cell, while the valence electrons relax, without spin, and the atoms and the other core electrons are held. That cost less the 1s level's depth is set against its mean over eight O, or two atoms of that metal, drawn at random from the perfect cell, and the difference is added to the initial-state shift. A defect's cell is aligned with the perfect one on the levels of the half of the atoms that lie furthest from the defect. The atoms described are any hydroxyl's O, the nearest metal to any H on metal and, where electrons are trapped, the nearby metal or pair of metals whose spheres gain most s electrons in r²SCAN. Beside an H, those must also match the metals that hold the electrons in our DFT code. If that leaves no O or no metal, the most changed one is added, which is that within 4 Å whose 1s level the defect moves most, up or down. In, Ga and Zn count as bonded to O within 2.65, 2.35 and 2.5 Å, and to H within 2.45, 2.2 and 2.25, and H to O within 1.3.", "film's_making": "The film is modelled by 8 cubic, periodic and stoichiometric cells of 168 atoms, with no surface and no hydrogen of their own. A learned potential cooled each from a melt, at 3 K/ps from 1,900 to 700 K, at no pressure. r²SCAN relaxed the cells to zero pressure, though a cube keeps a shear stress of about 1 GPa, and aged them: it put a vacancy (neutral, and +2) or a proton at each O, or a hydride beside each metal atom, relaxed, undid that and relaxed again, and kept any form that was over 0.04 eV lower with no O–O or metal–metal bond. A wider search can still find lower ones. A sputtered or ALD film isn't made so, and its structure may differ.", "known_errors": "An initial-state shift can have the wrong sign beside a defect: in our first 450 or so defects, r²SCAN's hole added 0.4 to 1.0 eV at a hydroxyl, and took 0.3 to 1.0 eV from a metal with trapped electrons, 0.2 ± 0.1 from a hydride's metal and 0.1 ± 0.2 from an O beside a vacancy. Beside a charged defect that was alone, with no free carriers, the shifts would be roughly 0.2 eV higher for each positive charge and lower for each negative one, which can be 100% of them, and that isn't added. The few drawn atoms leave the zero of the shifts with a hole unsure by about 0.04 eV, or 8% of a shift of 0.5 eV. In five defects' cells, a cutoff of 600 eV or four k-points moved r²SCAN's shifts by at most 0.01 eV, or 2% of their mean size. Between gases, such shifts were within about 5% of those of PySCF with all electrons, though each metal had only two or three gases. No larger cell was tried, and no second code has repeated a film.", "lab_check": "Against hydroxyls' measured O 1s shifts in eight crystalline hydroxides and oxyhydroxides, r²SCAN's were 14% (0.16 eV) off on average, mostly too small, which passes our bar of 25%. LAK's and HSE06's were 12% off. In amorphous InGaZnO₄, ZnGa₂O₄ and ZnAl₂O₄, seven separations of O 1s from a metal's line, less the same in that metal's own oxide, were 92% (0.23 eV) off in r²SCAN, which misses that bar, though the sources themselves scatter by 0.1 to 0.3 eV. The shifts of metal–metal bonds in GaSe and InSe had the right sign and were 33% too small, but are too few for a test. No shift at a vacancy or a hydride was checked.", "series": "XPS shifts: added H atoms in amorphous InGaZnO₄ (cooled at 3 K/ps)", "cell": {"name": "cell 4, site 98", "atoms_with_no_defect": "In24 Ga24 Zn24 O96", "side_Å": 12.76, "film's_density_g/cm³": 5.88}, "charge": "−1", "hydrogen_is": "a hydroxyl", "atoms_within_4_Å_of_the_defect_or_described_below,_by_their_numbers_in_this_cell,_xyz_in_Å": "H 168: 0.00 0.00 0.00; O 94: 0.35 0.80 0.45; O 82: -1.25 -0.96 -0.88; Ga 31: -2.17 -0.65 0.87; Ga 42: -1.56 0.71 -1.73; O 95: -2.41 1.04 -0.09; In 1: 2.36 0.66 0.98; In 7: -1.03 2.42 0.80; In 5: -0.23 -1.38 2.50; O 80: 0.48 -2.89 0.61; O 107: -0.69 2.61 -1.39; O 106: 1.75 -0.65 2.49; O 164: 2.84 -1.30 -0.28; In 8: -0.31 -2.75 -1.48; O 109: -0.26 0.76 -3.17; O 141: 1.28 -1.70 -2.52; O 159: 2.41 2.19 -0.74; In 9: 1.16 2.09 -2.43; Ga 41: 2.29 -2.91 0.46; O 162: -0.63 1.69 3.42; O 98: -3.20 0.40 2.22; Ga 28: 3.10 -1.35 -2.13", "about_this_form": ["A wider search in r²SCAN has since found a lower form at this site and charge.", "Its H is bonded as at charge +1, and metals nearby trap the two further electrons. Except in Ga-rich films with no In, such forms nearly always lie over their site's form at +1 in HSE06, even with the Fermi level at the conduction edge."], "atoms": [{"line": "O 1s of atom 94", "is": "a hydroxyl's O", "neighbours_(and_how_many_O_each_metal_has)": "In at 2.08 Å (6 O), In at 2.16 Å (5 O); H at 0.981 Å", "from_the_defect_Å": 0.98, "in_the_perfect_film": "In at 2.05 Å (6 O), In at 2.06 Å (6 O), In at 2.34 Å (6 O)", "moved_from_there_Å": 0.58, "initial-state_shift_in_r²SCAN_eV": 0.33, "of_which_the_change_from_the_perfect_film_eV": 1.04, "shift_with_the_hole_eV": {"r²SCAN": 0.85, "LAK": 1.0, "HSE06": 0.84}}, {"line": "In 3d of atom 5", "is": "a metal with a share of the trapped electrons", "neighbours": "O at 2.11, 2.26, 2.28 and 2.52 Å; nearest metal Ga at 2.64 Å", "from_the_defect_Å": 2.87, "in_the_perfect_film": "O at 2.03, 2.06, 2.29, 2.31, 2.32 and 2.34 Å; nearest metal Zn at 3.20 Å", "moved_from_there_Å": 0.37, "s_electrons_gained_in_r²SCAN": 0.2, "initial-state_shift_in_r²SCAN_eV": 0.15, "of_which_the_change_from_the_perfect_film_eV": 0.17, "shift_with_the_hole_eV": {"r²SCAN": -0.33, "LAK": -0.33, "HSE06": -0.38}}], "other_atoms_within_4_Å": {"columns": "the atom (and its neighbours), its distance from the defect in Å, its initial-state shift in r²SCAN, and the change in that from the perfect film, in eV", "rows": ["O 82 (InGa2, was In2Ga2) 1.80 -0.28 -0.50", "Ga 31 (4 O) 2.43 -0.10 0.02", "Ga 42 (5 O) 2.43 0.14 -0.04", "O 95 (InGa2Zn) 2.63 -0.15 -0.13", "In 1 (6 O) 2.64 -0.29 0.20", "In 7 (5 O, was 6 O) 2.75 -0.05 0.14", "O 80 (In2GaZn) 3.00 0.08 -0.40", "O 107 (In2Ga2) 3.04 0.15 -0.08", "O 106 (In3) 3.12 -0.68 0.04", "O 164 (InGa2Zn) 3.14 0.13 0.14", "In 8 (6 O) 3.14 -0.53 -0.28", "O 109 (In3Ga) 3.27 0.29 0.00", "O 141 (In2Ga) 3.29 -0.71 -0.07", "O 159 (In3Zn) 3.34 0.38 -0.07", "In 9 (5 O) 3.41 0.48 0.01", "Ga 41 (4 O) 3.73 0.10 -0.07", "O 162 (InGa2, was In2Ga2) 3.87 0.05 -0.05", "O 98 (Ga2Zn2, was InGaZn) 3.91 -0.64 -0.58", "Ga 28 (5 O) 4.00 0.00 0.05"]}, "initial-state_shifts_in_r²SCAN_of_the_cell's_95_O_other_than_a_hydroxyl's": {"mean_change_from_the_perfect_film_of_the_11_within_4_Å_eV": -0.15, "greatest_eV": {"here": 0.79, "at_the_same_sites_in_the_perfect_film": 0.93}, "number_over_+0.8_eV": {"here": 0, "at_the_same_sites_in_the_perfect_film": 2}}, "rough_addition_to_the_shifts_beside_the_defect_if_it_were_alone,_with_no_background_or_free_carriers,_as_a_point_charge_in_the_film's_calculated_static_permittivity_eV": -0.21, "mean_seconds_for_one_hole_on_16_vCPUs,_with_the_last_two_starting_from_r²SCAN's_orbitals": {"the start in PBEsol": 220, "r²SCAN": 365, "LAK": 388, "HSE06": 2006}, "run_times": ["r²SCAN ground state, with core levels and field gradients, in VASP, 2 runs (168 to 169 atoms): 542 to 926 s each on 16 vCPUs (AMD EPYC, Intel Xeon).", "single points with a core hole in r²SCAN, then LAK, then HSE06, in VASP, 2 runs (169 atoms): 2,752 to 3,209 s each on 16 vCPUs (Intel Xeon).", "LAK ground state, with core levels and field gradients, in VASP (169 atoms): 1,099 s on 16 vCPUs (AMD EPYC).", "HSE06 ground state, with core levels and field gradients, in VASP (169 atoms): 4,012 s on 16 vCPUs (Intel Xeon)."]}